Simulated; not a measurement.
{"formula": "CaAl3", "space_group": "R-3m", "property": "optical response and colour of a metal", "method": {"name": "r²SCAN", "program": "dft", "known_error": "In our tests on 21 metals, its reflectance near 633 nm missed the measured one by 4 percentage points in the median, but by 19 to 28 in copper, TiN and AuAl₂, and in an earlier test by 38 in VN."}, "notes": ["The spectrum is that of independent particles, without local fields or spin–orbit coupling. The free electrons' damping isn't calculated, but taken as 0.1 eV. The transitions between bands are smeared by 0.1 eV, and their lifetimes, which would smooth peaks and dips, are left out.", "A reflectance is a flat surface's at normal incidence, and the colour is that of its mirror reflection in daylight. They and ε are means over polarisations. The film is free-standing and has that mean ε, and the sunlight is AM1.5G. The sphere is far smaller than the wavelength, and a value for a range is a mean over photon energy. The dip is the lowest clear local minimum from 390 to 750 nm, and its place is only rough.", "The lowest plasmon is taken as the first energy at which ε₁ rises through zero with an ε₂ under 2, or under 5 if that zero is sharp. The strongest peak of energy loss can lie far higher. Over 8 eV ε₁ often grazes zero, so the plasmon can be many eV wide, and another zero could have counted. Its energy hasn't been tested against measurement."], "structure": {"cell": {"a": 5.633, "c": 26.619}, "sites": [["Ca", "3a", 0, 0, 0], ["Ca", "6c", 0, 0, 0.1423], ["Al", "3b", 0, 0, 0.5], ["Al", "6c", 0, 0, 0.3352], ["Al", "18h", 0.1637, 0.8363, 0.2511]], "relaxed_in": "r²SCAN", "starting_structure": "a calculated one from the Alexandria database"}, "values": {"unscreened_plasma_energy_of_free_electrons_eV": 4.33, "least_unscreened_plasma_energy_over_polarisations_eV": 4.25, "polarisation_of_plasmon_and_onset": "none, as they are those of the mean ε", "lowest_plasmon_eV": 13.6, "interband_onset_eV": null, "reflectance_percent": {"450 nm": 65, "550 nm": 65, "633 nm": 68, "650 nm": 68}, "permittivity_at_633_nm": {"ε1": -13, "ε2": 25}, "dip_in_reflectance": {"wavelength_nm": 470, "reflectance_percent": 65}, "interband_ε2": {"0.5 eV": 118, "0.75 eV": 92, "1 eV": 53, "1.25 eV": 43, "1.5 eV": 32, "2 eV": 24, "3 eV": 16, "5 eV": 3.5}, "plasmonic_quality_−ε1/ε2_at_633_nm": 0.5, "colour_CIELAB": {"L*": 85, "a*": 1, "b*": 1, "C*": 1}, "sunlight_absorbed_by_an_opaque_piece_percent": 29, "daylight_through_a_10_nm_film_percent": 17, "width_of_hyperbolic_range_eV": 0.0, "absorption_of_a_small_sphere_in_water_um2_per_um3": {"400 to 700 nm": 12, "700 to 1350 nm": 3.4}, "mean_interband_ε2_from_800_to_2500_nm": 63}, "ground_state": {"method": "r²SCAN", "program": "dft", "energy_above_hull_meV_per_atom": 8, "magnetic_order": "none"}, "notes_on_the_results": {"notes": ["The free electrons' plasma energy is 4.33 eV (4.4 across c and 4.2 along c). With the transitions between bands, the lowest plasmon lies at 13.60 eV, where the mean ε₁ rises through zero and ε₂, with the free electrons' part, is 0.07.", "The mean ε₂ of the transitions between bands is already over 1 at 0.3 eV, the lowest energy that is looked at, so no onset is given. A clear window, in which it stays under 1 just above the plasmon, is looked for only where the plasmon lies under 5 eV.", "At 633 nm, depending on the polarisation, it reflects 66% across c and 72% along c, a contrast of 6 points.", "The absorption of a small sphere of it in water has no strong, clear peak between 0.5 and 5 eV, but rises to 95 μm² per μm³ by 5 eV. The sphere's plasmon needs ε₁ near −3.5 and a small ε₂."]}, "run_times": {"this_property": ["r²SCAN single point with independent-particle optics (12 atoms, 256 k-points, 117 bands, k·p interpolation between the k-points): 66 s on 4 vCPUs (AMD EPYC)."]}}